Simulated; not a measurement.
{"formula": "Zr3TiCu2", "space_group": "P4/mmm", "property": "electric field gradients and quadrupole couplings", "method": {"name": "r²SCAN", "program": "dft", "known_error": "In our tests on 74 crystals, none a known magnet or with a U, 83 quadrupole couplings lay typically 10% from the measured ones, but small ones can be far off, and in four salts with nearly degenerate d orbitals Fe's Mössbauer splittings were mostly 1.6 to 3 times too large."}, "notes": ["The gradients are for atoms at rest. Vzz is the tensor's principal value of largest size. A coupling is the size of eQVzz/h, for the isotope's tabulated quadrupole moment Q (Stone, IAEA, INDC(NDS)-0833, 2021). A site's number counts its element's sites in the structure's order.", "The gradients are those of the magnetic state, whose order, uneven filling of the orbitals or slight distortion can give a site a gradient or an asymmetry that the structure's symmetry forbids. Where it makes a site's atoms differ, the largest is given. An NQR line leaves out the hyperfine field of that order, which would split it.", "The remaining notes are on the crystal's structure and ground state.", "r²SCAN can give a metal moments that are too large, or that the real one lacks, and can choose the wrong order."], "caution": "Some of these results are doubtful; see the notes after them.", "values": {"sites": {"Zr1": {"Vzz_1e21_V_per_m2": -0.82, "asymmetry": 0.0, "isotope": "91Zr", "quadrupole_coupling_size_MHz": 3.51, "highest_NQR_line_MHz": 1.05}, "Zr2": {"Vzz_1e21_V_per_m2": -0.31, "asymmetry": 0.0, "isotope": "91Zr", "quadrupole_coupling_size_MHz": 1.33, "highest_NQR_line_MHz": 0.4}, "Ti": {"Vzz_1e21_V_per_m2": 1.12, "asymmetry": 0.0, "isotope": "49Ti", "quadrupole_coupling_size_MHz": 6.7, "highest_NQR_line_MHz": 1.44}, "Cu": {"Vzz_1e21_V_per_m2": -1.4, "asymmetry": 0.0, "Vzz_axis": "along c", "isotope": "63Cu", "quadrupole_coupling_size_MHz": 7.46, "highest_NQR_line_MHz": 3.73}}}, "structure": {"cell": {"a": 3.189, "c": 10.791}, "sites": [["Zr", "1a", 0, 0, 0], ["Zr", "2g", 0, 0, 0.3161], ["Ti", "1d", 0.5, 0.5, 0.5], ["Cu", "2h", 0.5, 0.5, 0.1595]], "relaxed_in": "r²SCAN", "starting_structure": "a calculated one from the Alexandria database"}, "ground_state": {"method": "r²SCAN", "program": "dft", "energy_above_hull_meV_per_atom": 68, "magnetic_order": "ferromagnetic", "kind_of_order_is_decided_in_this_method": false}, "notes_on_the_results": {"notes": ["By Löwdin's projections, Cu's d orbitals hold 9.66 electrons, and dxy + dx²−y² − (dxz + dyz)/2 − dz² is 0.00, with z along the axis of Vzz. These counts move charge from anions to cations, so they compare only between sites with like neighbours, and to about 0.03 electron. A positive imbalance makes Vzz more positive, but uneven p orbitals, which aren't counted, often outweigh it.", "At Zr1, Zr2 and Ti, a coarser mesh of k-points may change the gradient by up to a quarter, or by 0.04 × 10²¹ V/m² where it is small.", "The remaining notes are on the crystal's structure and ground state.", "Another structure of this formula, one from the Materials Project in space group P4mm, lies 53 meV per atom below the crystal.", "The magnetic order is undecided, since the lowest states are too close to rank with confidence."]}, "run_times": {"this_property": ["r²SCAN single point with electric field gradients, 2 runs (6 atoms, spin-polarised): 32 s (3,610 k-points) and 32 s (1,568 k-points) on 16 vCPUs.", "r²SCAN single point (6 atoms, 968 k-points, spin-polarised): 51 s on 4 vCPUs (AMD EPYC).", "Together these used 20 vCPU-minutes."]}}